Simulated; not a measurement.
{"formula": "Al2CTe", "space_group": "I-42d", "property": "band gap under pressure", "method": {"name": "r²SCAN, from cells of slightly less and more volume with the shape and atoms relaxed, at 0 K", "program": "dft", "known_error": "In our tests of r²SCAN on nine mostly stiff crystals without moments, the gap's dE/d ln V was on average 1.0 eV from the measured one and its dE/dP 7 meV per GPa, though a soft crystal's error per GPa can be many times that."}, "notes": ["The slopes leave out spin–orbit coupling, which can change them.", "The remaining notes are on the crystal's structure and ground state.", "With spin–orbit coupling a gap in r²SCAN is usually too narrow, so it needn't be nearer the real one than the gap without."], "caution": "The crystal's structure or ground state is in some doubt; see the notes after the results.", "structure": {"cell": {"a": 5.453, "c": 10.042}, "sites": [["Al", "8d", 0.1352, 0.25, 0.125], ["C", "4a", 0, 0, 0], ["Te", "4b", 0, 0, 0.5]], "relaxed_in": "r²SCAN", "starting_structure": "a calculated one from the Alexandria database"}, "values": {"gap_slope_with_pressure_meV_per_GPa": -15.1, "gap_slope_with_log_volume_eV": 1.46, "least_direct_gap_slope_with_log_volume_eV": 1.46, "hydrostatic_bulk_modulus_GPa": 96.1}, "ground_state": {"method": "r²SCAN", "program": "dft", "energy_above_hull_meV_per_atom": 103, "band_gap_eV": 1.08, "band_gap_with_spin_orbit_eV": 0.97, "magnetic_order": "none"}, "notes_on_the_results": {"notes": ["With 2% less and more volume (steps of 0.02 in ln V), and the shape and atoms relaxed, the pressure changes by +2.00 and −1.84 GPa, which is a bulk modulus of 96.1 GPa. Each 1% of volume changes a by 0.33% and c by 0.33%.", "The r²SCAN gap changes by −30 meV when squeezed and by +28 meV when stretched, so dE/d ln V is 1.46 eV and dE/dP is −15.1 meV per GPa.", "The gap stays direct, so the least direct gap has nearly the same slope.", "The remaining notes are on the crystal's structure and ground state.", "Without spin–orbit coupling, a narrow gap in r²SCAN of a compound of Sb, Te, Hg or Tl can be too wide as well as too narrow."]}, "run_times": {"this_property": ["r²SCAN relaxation in a fixed cell, 5 runs (8 atoms, 245 k-points): from 13 s (1 step) to 20 s (2 steps) on 4 vCPUs (AMD EPYC), summing to 81 s.", "r²SCAN single point with band energies, 3 runs (8 atoms, 75 k-points, bands at 40 k-points): 8 to 10 s each on 4 vCPUs (AMD EPYC), summing to 26 s.", "Together these used 7.1 vCPU-minutes."]}}